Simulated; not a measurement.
{"series": "Knocking S, kicked with any ligands of its own, off a monolayer of MoS₂, along the normal, after a modification (2 in the cell, or 1.4 per nm²)", "what_changes": "the modifier, and with it the site", "about": "These values are gathered from the members' own records, and the series may have further members that aren't given here. A pair of members is compared in the methods that have both. The methods disagree on it if two put it in opposite orders, each by more than any stated margin, and it's otherwise too close to tell if one is within that margin. Signs are counted likewise. A percentage is null where the mean size is within the margin. Agreement between methods doesn't show that they're right.", "quantities": [{"quantity": "the least kick that takes it off, in eV", "methods_and_checks": ["Molecular dynamics in r²SCAN in VASP, on few k-points, with each threshold found to within 3%. Where surfaces are compared, each has one site, chosen for its few bonds to the host, and beside a foreign atom if any is. It needn't be the easiest site. A group's atoms all get the same velocity, and the threshold for a recoil of just one of them could be quite different. A sample was searched again in other functionals. Three thresholds in r²SCAN were checked against electron-beam damage. A threshold's largest part is the energy to free an atom, which was checked by 24 elements' cohesive energies, without zero-point or spin–orbit terms. In r²SCAN those are a mean of 0.36 eV (6%) off, and the differences between elements 0.51 eV (25%), of which 94% have the right sign. The three thresholds meet the marks that were set beforehand, and those differences miss theirs, of 20%. Neither check has a surface of this sort, so it's unchecked."], "members": [{"member": "added F: SF₂ from atom 22, with 3 bonds to Mo", "note": "Its own record lists doubts.", "r²SCAN": 2.5}, {"member": "added H: SH from atom 45, with 3 bonds to Mo", "r²SCAN": 3.34}]}, {"quantity": "the frozen removal energy, in eV", "methods_and_checks": ["In VASP, on few k-points. The energy to take the kicked atoms far away with every atom frozen, theirs and the slab's, as single points on the r²SCAN structure. The slab and the free atoms are each neutral, and each the lowest that a few starting spins led to. The other methods start from r²SCAN's electronic states, and only rVV10 has long-range dispersion. Nothing relaxes, so it's more than a desorption energy. It can't be measured."], "members": [{"member": "added F: SF₂ from atom 22, with 3 bonds to Mo", "note": "Its own record lists doubts.", "r²SCAN": 2.83, "r²SCAN+rVV10": 3.18, "PBEsol": 3.12, "RPBE": 1.71, "HSE06": 2.6}, {"member": "added H: SH from atom 45, with 3 bonds to Mo", "r²SCAN": 3.01, "r²SCAN+rVV10": 3.26, "PBEsol": 3.66, "RPBE": 2.42, "HSE06": 2.97}], "agreement": {"margin": 0.1, "all methods": {"on_each_member's_sign": {"agree": 2, "disagree": 0}, "on_each_pair's_order": {"agree": 0, "disagree": 0, "too_close_to_tell": 1}}, "r²SCAN+rVV10 against r²SCAN": {"on_each_member's_sign": {"agree": 2, "disagree": 0}, "on_each_pair's_order": {"agree": 0, "disagree": 0, "too_close_to_tell": 1}, "mean_difference": 0.3, "mean_absolute_difference_as_percent_of_the_mean_size": 10.3, "mean_absolute_difference_in_changes_between_members_as_percent_of_their_mean_size": 55.6}, "PBEsol against r²SCAN": {"on_each_member's_sign": {"agree": 2, "disagree": 0}, "on_each_pair's_order": {"agree": 1, "disagree": 0}, "mean_difference": 0.47, "mean_absolute_difference_as_percent_of_the_mean_size": 16.1, "mean_absolute_difference_in_changes_between_members_as_percent_of_their_mean_size": 200.0}, "RPBE against r²SCAN": {"on_each_member's_sign": {"agree": 2, "disagree": 0}, "on_each_pair's_order": {"agree": 1, "disagree": 0}, "mean_difference": -0.855, "mean_absolute_difference_as_percent_of_the_mean_size": 29.3, "mean_absolute_difference_in_changes_between_members_as_percent_of_their_mean_size": 294.4}, "HSE06 against r²SCAN": {"on_each_member's_sign": {"agree": 2, "disagree": 0}, "on_each_pair's_order": {"agree": 1, "disagree": 0}, "mean_difference": -0.135, "mean_absolute_difference_as_percent_of_the_mean_size": 4.6, "mean_absolute_difference_in_changes_between_members_as_percent_of_their_mean_size": 105.6}}}]}